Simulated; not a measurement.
{"formula": "ZrNbSi", "space_group": "P4/nmm", "property": "orbital make-up of the electronic states", "method": {"name": "r²SCAN, with Löwdin's projections of the states", "program": "our DFT code", "known_error": "In our tests on 61 crystals, our DFT code and VASP agreed within 0.05 eV on a centre and 1 point on a share nine times in ten, but another choice of orbitals often changes a share by 10 to 60% of itself, and typically moves a centre by 0.1 eV, or by 0.3 for an early metal's d and 0.7 for a metal's p."}, "notes": ["Our DFT code projects the states on free atoms' orbitals, made orthogonal by Löwdin's method, and our own script averages over energy, so counts and shares are approximate.", "A shell's centre is the mean energy of the middle 80% of its filled states, over all its element's atoms, and its marks are the means around their 10% and 90% points. Its count includes its share of the bonds, so a formally empty shell has one too.", "Energies are from the Fermi level, and states are counted down to −17 eV. A shell may have gaps between its marks, so its centre is a mean and needn't be a level. Weight in a distant band can pull a mark far out, and the centre too.", "Densities of states are of both spins, and are converged to about 5%, except beside narrow peaks and in dips. Those at the Fermi level are averaged over about 0.1 eV, so beside a steep edge they take in its tail.", "The rest of the states lies in shells that aren't named, such as most elements' outer s, or in no orbital, as between the atoms. Most metals' empty p shells aren't projected on, so their neighbours' counts and shares take in part of that weight."], "caution": "The crystal's structure or ground state is in some doubt; see the notes after the results.", "values": {"filled_shells": {"Zr 4d": {"electrons_per_atom": 3.1, "centre_eV": -1.83, "lower_mark_eV": -5.2, "upper_mark_eV": -0.5}, "Nb 4d": {"electrons_per_atom": 4.3, "centre_eV": -2.17, "lower_mark_eV": -5.1, "upper_mark_eV": -0.6}, "Si 3p": {"electrons_per_atom": 3.0, "centre_eV": -2.9, "lower_mark_eV": -4.5, "upper_mark_eV": -1.2}}, "states_at_the_fermi_level_per_eV_per_atom": 0.41, "mean_states_per_eV_per_atom_in_ranges_from_the_fermi_level": {"−1.5 to 0 eV": 0.79, "−0.3 to 0 eV": 0.43, "0 to 0.3 eV": 0.36, "0 to 1.5 eV": 0.49}, "shares_at_the_fermi_level_percent": {"Zr 4d": 45, "Nb 4d": 42, "Si 3p": 8, "the rest": 5}, "states_at_the_fermi_level_per_eV_per_atom_of_its_element": {"Zr 4d": 0.55, "Nb 4d": 0.52, "Si 3p": 0.095}}, "structure": {"origin_choice": 2, "cell": {"a": 3.821, "c": 7.47}, "sites": [["Zr", "2c", 0.25, 0.25, 0.3627], ["Nb", "2a", 0.75, 0.25, 0], ["Si", "2c", 0.25, 0.25, 0.7394]], "relaxed_in": "r²SCAN", "starting_structure": "a calculated one from the Alexandria database"}, "ground_state": {"method": "r²SCAN", "program": "our DFT code", "energy_above_hull_meV_per_atom": 13, "magnetic_order": "none"}, "notes_on_the_results": {"notes": ["Within 1.5 eV of the Fermi level the density of states, per eV and atom and averaged over about 0.1 eV, is highest (1.41) at the lower end of that range. Within 1.5 eV of the Fermi level it is lowest (0.34) at +0.45 eV.", "The remaining notes are on the crystal's structure and ground state.", "The crystal lies 13 meV per atom above another structure of this formula, one from OQMD in space group Pnma."]}, "run_times": {"this_property": ["Our DFT code, r²SCAN single point with density of states (6 atoms, 405 k-points, 2,601-point k-mesh for the density of states): 27 s on 4 vCPUs (Intel Xeon)."]}}